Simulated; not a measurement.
{"formula": "Mg3FeAl8Si10O36", "space_group": "C2", "property": "electric field gradients and quadrupole couplings", "method": {"name": "r²SCAN+U (U = 2.5 eV on Fe)", "program": "dft", "known_error": "In our tests on 74 crystals, none a known magnet or with a U, 83 quadrupole couplings lay typically 10% from the measured ones, but small ones can be far off, and in four salts with nearly degenerate d orbitals Fe's Mössbauer splittings were mostly 1.6 to 3 times too large."}, "notes": ["The gradients are for atoms at rest. Vzz is the tensor's principal value of largest size. A coupling is the size of eQVzz/h, for the isotope's tabulated quadrupole moment Q (Stone, IAEA, INDC(NDS)-0833, 2021). A site's number counts its element's sites in the structure's order.", "The gradients are those of the magnetic state, whose order, uneven filling of the orbitals or slight distortion can give a site a gradient or an asymmetry that the structure's symmetry forbids. Where it makes a site's atoms differ, the largest is given. An NQR line leaves out the hyperfine field of that order, which would split it.", "The remaining notes are on the crystal's structure and ground state.", "In our tests on oxides, the gap in r²SCAN with a U missed measured ones by 0.5 eV on average, and was about as often too wide as too narrow.", "r²SCAN+U can choose the wrong magnetic order, or give one to a crystal that really has none."], "caution": "Some of these results are doubtful; see the notes after them.", "values": {"sites": {"Mg1": {"Vzz_1e21_V_per_m2": 1.07, "asymmetry": 0.28, "isotope": "25Mg", "quadrupole_coupling_size_MHz": 5.16, "highest_NQR_line_MHz": 1.52}, "Mg2": {"Vzz_1e21_V_per_m2": 1.12, "asymmetry": 0.44, "isotope": "25Mg", "quadrupole_coupling_size_MHz": 5.37, "highest_NQR_line_MHz": 1.56}, "Mg3": {"Vzz_1e21_V_per_m2": 1.01, "asymmetry": 0.3, "isotope": "25Mg", "quadrupole_coupling_size_MHz": 4.85, "highest_NQR_line_MHz": 1.43}, "Fe": {"Vzz_1e21_V_per_m2": 16.4, "asymmetry": 0.63}, "Al1": {"Vzz_1e21_V_per_m2": -1.43, "asymmetry": 0.45, "Vzz_axis": "at 41° to its shortest bond (to O)", "isotope": "27Al", "quadrupole_coupling_size_MHz": 5.09, "highest_NQR_line_MHz": 1.47}, "Al2": {"Vzz_1e21_V_per_m2": -1.57, "asymmetry": 0.29, "Vzz_axis": "at 24° to its shortest bond (to O)", "isotope": "27Al", "quadrupole_coupling_size_MHz": 5.55, "highest_NQR_line_MHz": 1.64}, "Al3": {"Vzz_1e21_V_per_m2": 2.33, "asymmetry": 0.31, "Vzz_axis": "at 64° to its shortest bond (to O)", "isotope": "27Al", "quadrupole_coupling_size_MHz": 8.25, "highest_NQR_line_MHz": 2.43}, "Al4": {"Vzz_1e21_V_per_m2": 2.64, "asymmetry": 0.36, "Vzz_axis": "at 63° to its shortest bond (to O)", "isotope": "27Al", "quadrupole_coupling_size_MHz": 9.36, "highest_NQR_line_MHz": 2.74}, "Si1": {"Vzz_1e21_V_per_m2": 2.23, "asymmetry": 0.55}, "Si2": {"Vzz_1e21_V_per_m2": 1.95, "asymmetry": 0.53}, "Si3": {"Vzz_1e21_V_per_m2": -1.16, "asymmetry": 0.02}, "Si4": {"Vzz_1e21_V_per_m2": -1.27, "asymmetry": 0.17}, "Si5": {"Vzz_1e21_V_per_m2": -2.41, "asymmetry": 0.59}, "Si6": {"Vzz_1e21_V_per_m2": -2.43, "asymmetry": 0.55}, "O1": {"Vzz_1e21_V_per_m2": 9.79, "asymmetry": 0.04, "isotope": "17O", "quadrupole_coupling_size_MHz": 6.06, "highest_NQR_line_MHz": 1.82}, "O2": {"Vzz_1e21_V_per_m2": 9.82, "asymmetry": 0.05, "isotope": "17O", "quadrupole_coupling_size_MHz": 6.08, "highest_NQR_line_MHz": 1.82}, "O3": {"Vzz_1e21_V_per_m2": 5.76, "asymmetry": 0.67, "isotope": "17O", "quadrupole_coupling_size_MHz": 3.57, "highest_NQR_line_MHz": 0.997}, "O4": {"Vzz_1e21_V_per_m2": 5.77, "asymmetry": 0.69, "isotope": "17O", "quadrupole_coupling_size_MHz": 3.57, "highest_NQR_line_MHz": 0.994}, "O5": {"Vzz_1e21_V_per_m2": 5.72, "asymmetry": 0.67, "isotope": "17O", "quadrupole_coupling_size_MHz": 3.54, "highest_NQR_line_MHz": 0.991}, "O6": {"Vzz_1e21_V_per_m2": 5.39, "asymmetry": 0.97, "isotope": "17O", "quadrupole_coupling_size_MHz": 3.34, "highest_NQR_line_MHz": 0.888}, "O7": {"Vzz_1e21_V_per_m2": 5.69, "asymmetry": 0.79, "isotope": "17O", "quadrupole_coupling_size_MHz": 3.53, "highest_NQR_line_MHz": 0.966}, "O8": {"Vzz_1e21_V_per_m2": 5.5, "asymmetry": 0.86, "isotope": "17O", "quadrupole_coupling_size_MHz": 3.41, "highest_NQR_line_MHz": 0.922}, "O9": {"Vzz_1e21_V_per_m2": 5.63, "asymmetry": 0.82, "isotope": "17O", "quadrupole_coupling_size_MHz": 3.49, "highest_NQR_line_MHz": 0.951}, "O10": {"Vzz_1e21_V_per_m2": 5.6, "asymmetry": 0.93, "isotope": "17O", "quadrupole_coupling_size_MHz": 3.47, "highest_NQR_line_MHz": 0.927}, "O11": {"Vzz_1e21_V_per_m2": 7.34, "asymmetry": 0.03, "isotope": "17O", "quadrupole_coupling_size_MHz": 4.54, "highest_NQR_line_MHz": 1.36}, "O12": {"Vzz_1e21_V_per_m2": 7.31, "asymmetry": 0.01, "isotope": "17O", "quadrupole_coupling_size_MHz": 4.53, "highest_NQR_line_MHz": 1.36}, "O13": {"Vzz_1e21_V_per_m2": 5.6, "asymmetry": 0.89, "isotope": "17O", "quadrupole_coupling_size_MHz": 3.46, "highest_NQR_line_MHz": 0.933}, "O14": {"Vzz_1e21_V_per_m2": 5.81, "asymmetry": 0.82, "isotope": "17O", "quadrupole_coupling_size_MHz": 3.6, "highest_NQR_line_MHz": 0.981}, "O15": {"Vzz_1e21_V_per_m2": 5.68, "asymmetry": 0.85, "isotope": "17O", "quadrupole_coupling_size_MHz": 3.51, "highest_NQR_line_MHz": 0.953}, "O16": {"Vzz_1e21_V_per_m2": 5.72, "asymmetry": 0.93, "isotope": "17O", "quadrupole_coupling_size_MHz": 3.54, "highest_NQR_line_MHz": 0.947}, "O17": {"Vzz_1e21_V_per_m2": 7.1, "asymmetry": 0.09, "isotope": "17O", "quadrupole_coupling_size_MHz": 4.4, "highest_NQR_line_MHz": 1.32}, "O18": {"Vzz_1e21_V_per_m2": 7.09, "asymmetry": 0.1, "isotope": "17O", "quadrupole_coupling_size_MHz": 4.39, "highest_NQR_line_MHz": 1.31}}}, "structure": {"cell": {"a": 9.755, "b": 17.137, "c": 9.352, "beta": 89.9}, "sites": [["Mg", "2a", 0, 0.0002, 0], ["Mg", "2a", 0, 0.3251, 0], ["Mg", "2b", 0, 0.3253, 0.5], ["Fe", "2b", 0, -0.0002, 0.5], ["Al", "4c", 0.1917, 0.2133, 0.7506], ["Al", "4c", 0.1923, 0.1122, 0.2495], ["Al", "4c", 0.247, 0.412, 0.5005], ["Al", "4c", 0.2508, 0.4122, 1.0003], ["Si", "2a", 0, 0.1627, 0], ["Si", "2b", 0, 0.1645, 0.5], ["Si", "4c", 0.0789, 0.4699, 0.7518], ["Si", "4c", 0.0779, 0.8543, 0.2496], ["Si", "4c", 0.236, 0.5274, 0.2486], ["Si", "4c", 0.2378, 0.7979, 0.7497], ["O", "4c", 0.0773, 0.4998, 0.2438], ["O", "4c", 0.0803, 0.8278, 0.7485], ["O", "4c", 0.0831, 0.1004, 0.0993], ["O", "4c", 0.083, 0.2263, 0.6002], ["O", "4c", 0.0838, 0.2252, 0.9016], ["O", "4c", 0.0864, 0.1026, 0.4031], ["O", "4c", 0.1006, 0.415, 0.61], ["O", "4c", 0.1039, 0.4147, 0.8922], ["O", "4c", 0.1023, 0.9097, 0.1091], ["O", "4c", 0.1055, 0.9073, 0.3928], ["O", "4c", 0.1876, 0.539, 0.7502], ["O", "4c", 0.1835, 0.7838, 0.2473], ["O", "4c", 0.1895, 0.3362, 0.1089], ["O", "4c", 0.188, 0.3354, 0.392], ["O", "4c", 0.1889, 0.9888, 0.8917], ["O", "4c", 0.1972, 0.9887, 0.6077], ["O", "4c", 0.2514, 0.6189, 0.2497], ["O", "4c", 0.2478, 0.706, 0.7515]], "relaxed_in": "r²SCAN+U (U = 2.5 eV on Fe)", "starting_structure": "a calculated one from the Materials Project"}, "ground_state": {"method": "r²SCAN+U", "program": "dft", "energy_above_hull_meV_per_atom": 3, "magnetic_order": "ferromagnetic", "kind_of_order_is_decided_in_this_method": false}, "notes_on_the_results": {"notes": ["By Löwdin's projections, Al2's p orbital along the axis of Vzz holds 0.38 electrons, and the two across it 0.37 each on average; Al3's p orbital along the axis of Vzz holds 0.35 electrons, and the two across it 0.41 each on average; Al4's p orbital along the axis of Vzz holds 0.35 electrons, and the two across it 0.41 each on average. These counts move charge from anions to cations, so they compare only between sites with like neighbours, and to about 0.03 electron. In our tests an imbalance of under 0.2 electron followed the gradient poorly.", "Where the asymmetry is near 1, Vzz's sign and axis say little.", "The remaining notes are on the crystal's structure and ground state.", "The magnetic order is undecided, since the lowest states are too close to rank with confidence. The spins lie 9.4 Å or more apart and hardly couple, so they would be paramagnetic at all but the lowest temperatures.", "The electrons with a U may settle in several states, and this is the lowest that a search found in this cell."]}, "run_times": {"this_property": ["r²SCAN+U single point with electric field gradients (58 atoms, 4×4×4 k-mesh, spin-polarised): 2.6 min on 16 vCPUs (AMD EPYC).", "r²SCAN+U single point (58 atoms, 4×4×4 k-mesh, spin-polarised): 3.6 min on 16 vCPUs (AMD EPYC).", "Together these used 98 vCPU-minutes."]}}